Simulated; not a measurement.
{"formula": "WAl14", "space_group": "P4_2/mnm", "property": "optical response and colour of a metal", "method": {"name": "r²SCAN", "program": "dft", "known_error": "In our tests on 21 metals, its reflectance near 633 nm missed the measured one by 4 percentage points in the median, but by 19 to 28 in copper, TiN and AuAl₂, and in an earlier test by 38 in VN."}, "notes": ["The spectrum is that of independent particles, without local fields or spin–orbit coupling. The free electrons' damping isn't calculated, but taken as 0.1 eV. The transitions between bands are smeared by 0.1 eV, and their lifetimes, which would smooth peaks and dips, are left out.", "A reflectance is a flat surface's at normal incidence, and the colour is that of its mirror reflection in daylight. They and ε are means over polarisations. The film is free-standing and has that mean ε, and the sunlight is AM1.5G. The sphere is far smaller than the wavelength, and a value for a range is a mean over photon energy. The dip is the lowest clear local minimum from 390 to 750 nm, and its place is only rough.", "The lowest plasmon is taken as the first energy at which ε₁ rises through zero with an ε₂ under 2, or under 5 if that zero is sharp. The strongest peak of energy loss can lie far higher. Over 8 eV ε₁ often grazes zero, so the plasmon can be many eV wide, and another zero could have counted. Its energy hasn't been tested against measurement."], "values": {"unscreened_plasma_energy_of_free_electrons_eV": 4.4, "least_unscreened_plasma_energy_over_polarisations_eV": 4.07, "polarisation_of_plasmon_and_onset": "along c", "lowest_plasmon_eV": 16.81, "interband_onset_eV": null, "reflectance_percent": {"450 nm": 76, "550 nm": 75, "633 nm": 75, "650 nm": 75}, "permittivity_at_633_nm": {"ε1": -23, "ε2": 45}, "dip_in_reflectance": {"wavelength_nm": 620, "reflectance_percent": 75}, "interband_ε2": {"0.5 eV": 191, "0.75 eV": 127, "1 eV": 95, "1.25 eV": 77, "1.5 eV": 58, "2 eV": 44, "3 eV": 21, "5 eV": 4.4}, "plasmonic_quality_−ε1/ε2_at_633_nm": 0.52, "colour_CIELAB": {"L*": 90, "a*": 0, "b*": -1, "C*": 1}, "sunlight_absorbed_by_an_opaque_piece_percent": 23, "daylight_through_a_10_nm_film_percent": 8, "width_of_hyperbolic_range_eV": 0.0, "absorption_of_a_small_sphere_in_water_um2_per_um3": {"400 to 700 nm": 6.0, "700 to 1350 nm": 1.9}, "mean_interband_ε2_from_800_to_2500_nm": 103}, "structure": {"cell": {"a": 9.632, "c": 5.167}, "sites": [["W", "2a", 0, 0, 0], ["Al", "4f", 0.4035, 0.4035, 0], ["Al", "8i", 0.0726, 0.7337, 0], ["Al", "8i", 0.1302, 0.455, 0], ["Al", "8j", 0.1739, 0.1739, 0.2513]], "relaxed_in": "r²SCAN", "starting_structure": "a calculated one from the Open Quantum Materials Database"}, "ground_state": {"method": "r²SCAN", "program": "dft", "energy_above_hull_meV_per_atom": 103, "magnetic_order": "none"}, "notes_on_the_results": {"notes": ["The free electrons' plasma energy is 4.40 eV (4.1 across c and 5.0 along c). The plasmon is given for light polarised along c, where the crystal conducts best. With the transitions between bands, the lowest plasmon lies at 16.81 eV, where that polarisation's ε₁ rises through zero and ε₂, with the free electrons' part, is 0.09.", "For light polarised along c, the ε₂ of the transitions between bands is already over 1 at 0.3 eV, the lowest energy that is looked at, so no onset is given. A clear window, in which it stays under 1 just above the plasmon, is looked for only where the plasmon lies under 5 eV.", "The absorption of a small sphere of it in water has no strong, clear peak between 0.5 and 5 eV, but rises to 38 μm² per μm³ by 5 eV. The sphere's plasmon needs ε₁ near −3.5 and a small ε₂."]}, "run_times": {"this_property": ["r²SCAN single point with independent-particle optics (30 atoms, 160 k-points, 80-point k-mesh for the optics, 213 bands, k·p interpolation between the k-points): 57 s on 16 vCPUs (AMD EPYC)."]}}